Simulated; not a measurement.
{"formula": "Sr4BiNTe", "space_group": "Cmcm", "property": "band gap", "method": {"name": "HSE06, without phonons or spin–orbit coupling, but for the values that name the coupling", "program": "dft", "known_error": "In our tests on 56 compounds of Tl, Pb or Bi, HSE06 without spin–orbit coupling missed the measured gap by 0.5 eV on average, and was usually too wide."}, "notes": ["The change that spin–orbit coupling makes to the gap is from HSE06 made self-consistent with it.", "In our tests on 16 gaps under 4 eV, HSE06 with the coupling was 0.2 eV narrower than measured on average, and it can be 1 eV narrower in an ionic crystal.", "Coordinates of k are in the reciprocal axes of the conventional cell."], "structure": {"cell": {"a": 7.21, "b": 16.919, "c": 7.213}, "sites": [["Sr", "4c", 0, 0.0905, 0.25], ["Sr", "4c", 0, 0.406, 0.25], ["Sr", "8d", 0.25, 0.25, 0], ["Bi", "4c", 0, 0.8917, 0.25], ["N", "4c", 0, 0.2529, 0.25], ["Te", "4c", 0, 0.609, 0.25]], "relaxed_in": "r²SCAN+rVV10", "starting_structure": "a calculated one from the Alexandria database"}, "values": {"band_gap_eV": 1.16, "gap_type": "indirect", "valence_top_at": "Γ", "conduction_bottom_at": "zone-boundary point k = (0, 1, 0)", "least_direct_gap_eV": 1.39, "least_direct_gap_at": "zone-boundary point k = (0, 1, 0)", "band_gap_with_spin_orbit_eV": 0.81, "least_direct_gap_with_spin_orbit_eV": 1.18}, "ground_state": {"method": "r²SCAN+rVV10", "program": "dft", "energy_above_hull_meV_per_atom": 32, "band_gap_eV": 0.74, "band_gap_with_spin_orbit_eV": 0.53, "magnetic_order": "none"}, "notes_on_the_results": {"notes": ["The coupling changes the ground state's gap by at most a third, and on average narrows its direct gaps by under a third of the least one, so the bands are taken not to be inverted by it."]}, "run_times": {"this_property": ["HSE06 single point (14 atoms, 36 k-points): 20 s on 16 vCPUs (AMD EPYC).", "HSE06 single point with band energies, 2 runs (14 atoms, bands at 1 k-point): 14 s (15 k-points) and 21 s (3×3×3 k-mesh) on 16 vCPUs (AMD EPYC).", "HSE06+SOC single point with band energies (14 atoms, 3×3×3 k-mesh, bands at 1 k-point): 55 s on 32 vCPUs (AMD EPYC).", "Together these used 44 vCPU-minutes."]}}